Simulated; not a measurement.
{"series": "Exchange of hydroxide, oxide or water for C₁₀H₁₆N₂O₈, to give Ti(IV) with 1 × ethylenediaminetetraacetate, at a net charge of q", "what_changes": "the net charge q, by protons", "about": "These values are gathered from the members' own records, and the series may have further members that aren't given here. A pair of members is compared in the methods that have both. The methods disagree on it if two put it in opposite orders, each by more than any stated margin, and it's otherwise too close to tell if one is within that margin. Signs are counted likewise. A percentage is null where the mean size is within the margin. Agreement between methods doesn't show that they're right.", "quantities": [{"quantity": "log₁₀ K of exchange, with 12 outer waters", "methods_and_checks": ["Single points in def2-TZVPD and SMD water, with any CCSD(T) in a local approximation (DLPNO) and near its basis limit, on B3LYP-D4's structures and vibrations of the lowest forms that a learned potential proposed, at 25 °C. Any CCSD(T) has ωB97M-V's outer waters. All methods share their arrangements, which scatter by about 6 kJ/mol a solute, so small differences between members may be chance. We found too few measured constants of this sort to check it. As a rough guide, this is the check of our binding constants. Against 553 binding constants that were measured, or follow from measured constants, ωB97M-V's values with 12 outer waters were 2.5 powers of ten off on average (50% of their mean size), with a mean error of +1.8."], "members": [{"member": "q = +2", "note": "[TiO(H₂O)₅]²⁺ + C₁₀H₁₆N₂O₈ ⇌ [Ti(C₁₀H₁₄N₂O₈)(H₂O)₂]²⁺ + 4 H₂O. Its record lists a doubt.", "ωB97M-V": 4.2, "PBE0-D3(BJ)": 6.1, "r²SCAN-D4": 7.0}, {"member": "q = 0", "note": "[Ti(OH)₄(H₂O)₂] + C₁₀H₁₆N₂O₈ ⇌ [Ti(C₁₀H₁₂N₂O₈)(H₂O)] + 5 H₂O.", "ωB97M-V": 19.6, "PBE0-D3(BJ)": 22.6, "r²SCAN-D4": 18.7}], "agreement": {"margin": 0.5, "all methods": {"on_each_member's_sign": {"agree": 2, "disagree": 0}, "on_each_pair's_order": {"agree": 1, "disagree": 0}}, "PBE0-D3(BJ) against ωB97M-V": {"on_each_member's_sign": {"agree": 2, "disagree": 0}, "on_each_pair's_order": {"agree": 1, "disagree": 0}, "mean_difference": 2.45, "mean_absolute_difference_as_percent_of_the_mean_size": 20.6, "mean_absolute_difference_in_changes_between_members_as_percent_of_their_mean_size": 7.1}, "r²SCAN-D4 against ωB97M-V": {"on_each_member's_sign": {"agree": 2, "disagree": 0}, "on_each_pair's_order": {"agree": 1, "disagree": 0}, "mean_difference": 0.95, "mean_absolute_difference_as_percent_of_the_mean_size": 15.5, "mean_absolute_difference_in_changes_between_members_as_percent_of_their_mean_size": 24.0}}}, {"quantity": "log₁₀ K of exchange, with no outer waters", "methods_and_checks": ["Single points in def2-TZVPD and SMD water, with any CCSD(T) in a local approximation (DLPNO) and near its basis limit, on B3LYP-D4's structures and vibrations of the lowest forms that a learned potential proposed, at 25 °C. Each species' form was chosen by ωB97M-V, allowing for outer waters, and so needn't be its lowest without them, or in another method. We found too few measured constants of this sort to check it. As a rough guide, this is the check of our binding constants. Against 553 binding constants that were measured, or follow from measured constants, ωB97M-V's values with no outer waters were 9.3 powers of ten off on average (185% of their mean size), with a mean error of +9.3."], "members": [{"member": "q = +2", "note": "[TiO(H₂O)₅]²⁺ + C₁₀H₁₆N₂O₈ ⇌ [Ti(C₁₀H₁₄N₂O₈)(H₂O)₂]²⁺ + 4 H₂O. Its record lists a doubt.", "ωB97M-V": 8.1, "PBE0-D3(BJ)": 9.7, "r²SCAN-D4": 10.0, "LC-ωPBE-D3(BJ)": 8.0}, {"member": "q = 0", "note": "[Ti(OH)₄(H₂O)₂] + C₁₀H₁₆N₂O₈ ⇌ [Ti(C₁₀H₁₂N₂O₈)(H₂O)] + 5 H₂O.", "ωB97M-V": 27.6, "PBE0-D3(BJ)": 29.1, "r²SCAN-D4": 26.3, "LC-ωPBE-D3(BJ)": 30.3}], "agreement": {"margin": 0.5, "all methods": {"on_each_member's_sign": {"agree": 2, "disagree": 0}, "on_each_pair's_order": {"agree": 1, "disagree": 0}}, "PBE0-D3(BJ) against ωB97M-V": {"on_each_member's_sign": {"agree": 2, "disagree": 0}, "on_each_pair's_order": {"agree": 1, "disagree": 0}, "mean_difference": 1.55, "mean_absolute_difference_as_percent_of_the_mean_size": 8.7, "mean_absolute_difference_in_changes_between_members_as_percent_of_their_mean_size": 0.5}, "r²SCAN-D4 against ωB97M-V": {"on_each_member's_sign": {"agree": 2, "disagree": 0}, "on_each_pair's_order": {"agree": 1, "disagree": 0}, "mean_difference": 0.3, "mean_absolute_difference_as_percent_of_the_mean_size": 9.0, "mean_absolute_difference_in_changes_between_members_as_percent_of_their_mean_size": 16.4}, "LC-ωPBE-D3(BJ) against ωB97M-V": {"on_each_member's_sign": {"agree": 2, "disagree": 0}, "on_each_pair's_order": {"agree": 1, "disagree": 0}, "mean_difference": 1.3, "mean_absolute_difference_as_percent_of_the_mean_size": 7.8, "mean_absolute_difference_in_changes_between_members_as_percent_of_their_mean_size": 14.4}}}, {"quantity": "the product's shortest bond from the centre to that ligand, in Å", "methods_and_checks": ["B3LYP-D4 in C-PCM water, with no outer waters. Each species' form was chosen by ωB97M-V, allowing for outer waters, and so needn't be its lowest without them, or in another method."], "members": [{"member": "q = +2", "note": "In [Ti(C₁₀H₁₄N₂O₈)(H₂O)₂]²⁺.", "B3LYP-D4": 1.906}, {"member": "q = 0", "note": "In [Ti(C₁₀H₁₂N₂O₈)(H₂O)].", "B3LYP-D4": 1.914}]}]}